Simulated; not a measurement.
{"formula": "Na3Ag(CO3)2", "space_group": "C2/m", "property": "effective masses", "method": {"name": "r²SCAN without spin–orbit coupling or phonons, as the bare bands' conductivity masses, averaged over each edge's carriers at 300 K", "program": "The DFT code and BoltzTraP2 26.3.1", "known_error": "In our tests against HSE06 with spin–orbit coupling, r²SCAN's mean masses were 8% off for the electrons of 12 semiconductors and 13% off for the holes of nine, which were mostly too light."}, "notes": ["A carrier's mass is the harmonic mean over directions.", "The distance to the next band is the least at one k-point, among the states within 0.1 eV of the edge.", "Values are capped at 50 mₑ. A heavier mass is only rough, and the interpolation's noise can make it far too light.", "The remaining notes are on the crystal's structure and ground state.", "r²SCAN puts Cu's and Ag's filled d levels too high, so such a compound's gap is typically 0.8 to 1.5 eV too narrow, and can close."], "structure": {"cell": {"a": 9.034, "b": 5.29, "c": 6.153, "beta": 106.85}, "sites": [["Na", "2a", 0, 0, 0], ["Na", "4i", 0.3307, 0, 0.7555], ["Ag", "2c", 0, 0, 0.5], ["C", "4i", 0.3463, 0, 0.2399], ["O", "4i", 0.2319, 0, 0.3236], ["O", "8j", 0.0951, 0.2906, 0.8053]], "relaxed_in": "r²SCAN", "starting_structure": "a calculated one, made by putting other elements into a structure from the Materials Project or the Crystallography Open Database and relaxing it with the learned potential PET-OMat"}, "values": {"electron_mass_mₑ": 0.7, "electron_masses_by_direction_mₑ": {"along b": 0.49, "at 3° from [10−1]": 0.76, "at 25° from [101]": 1.1}, "electron_density_of_states_mass_mₑ": 0.73, "effective_density_of_conduction_states_at_300_K_per_cm3": 1.6e+19, "conduction_bottom_at": "Γ", "distance_to_the_next_conduction_band_eV": 2.08, "hole_mass_mₑ": 1.7, "hole_masses_by_direction_mₑ": {"along b": 0.63, "along c": 6.9, "normal to the bc plane": "over 50"}, "hole_density_of_states_mass_mₑ": 6.3, "effective_density_of_valence_states_at_300_K_per_cm3": 4e+20, "valence_top_at": "Γ", "distance_to_the_next_valence_band_eV": 0.82}, "ground_state": {"method": "r²SCAN", "program": "dft", "energy_above_hull_meV_per_atom": 49, "magnetic_order": "none"}, "notes_on_the_results": {"notes": ["Holes, whose edge lies at Γ: 0.63 mₑ along b, 6.90 along c and 310 normal to the bc plane, with a harmonic mean of 1.73. Their density-of-states mass, with all bands and valleys, is 6.32 mₑ. At the edge's own wavevector, the next band lies 1.00 eV lower. Among the states within 0.1 eV of the edge, that vertical distance falls to about 0.82 eV."]}, "run_times": {"this_property": ["r²SCAN single point with band energies (12 atoms, 75 k-points, bands at 114 k-points): 14 s on 4 vCPUs (Intel Xeon).", "r²SCAN single point with band energies, 4 runs (12 atoms, 75 k-points): from 3 s (bands at 256 k-points) to 11 s (bands at 287 k-points) on 16 vCPUs, summing to 28 s.", "BoltzTraP2, band interpolation and Boltzmann transport (12 atoms, 2 bands, 625 irreducible k-points): 6 s on 4 vCPUs (AMD EPYC).", "Together these used 8.8 vCPU-minutes."]}}